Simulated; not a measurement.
{"reaction": "HfCp(NH2)3 → HfCp(NH2)2 + NH2", "what": "Loss of NH2 from triamido(cyclopentadienyl)hafnium as a radical, in the gas", "ligands": {"Cp": "cyclopentadienyl", "NH2": "amido"}, "about": "Each species is calculated as one uncharged molecule in vacuum, in its lowest form found, whatever its form in a real solid, liquid or vapour. Molecules are chosen to fill series, and some have never been made.", "series": ["Loss of NH2 from MCp(NH2)3 as a radical, in the gas", "Loss of X from HfCpX3 as a radical, in the gas", "Loss of NH2 from Hf(NH2)3Z as a radical, in the gas", "Loss of NH2 from Hf(NH2)ₙCp₄₋ₙ as a radical, in the gas"], "method": {"program": "The DFT code, in Gaussian basis sets, with all electrons and scalar relativity (X2C).", "structures": "Shapes, conformers and spins were searched with the learned potential OrbMol-v2. The lowest few of each spin were then relaxed in PBE0-D3(BJ), which also gave the harmonic vibrations. That used x2c-TZVPPall on C and H, and the energies' basis on other atoms.", "energies": "Single points on those structures, each with a search for lower electronic states, in x2c-TZVPPall (quadruple zeta from K on) with added diffuse functions, and with no counterpoise correction. Open shells are unrestricted, and so is a singlet where that lowers it. Each species has the spin that is lowest in ωB97M-V, which is the main method. ωB97M(2) is a double hybrid. Its second-order term can fail badly for a partly filled d shell, above all in the first row.", "CCSD(T)": "On restricted Hartree–Fock orbitals, in x2c-TZVPPall, plus MP2's change on going to x2c-QZVPPall with added diffuse functions. Hf to Hg instead have cc-pwCVTZ-PP and cc-pwCVQZ-PP, with core potentials. The valence is correlated, with any shells just under it, and the rest is frozen. It isn't extrapolated to a complete basis.", "thermal_terms": "An ideal gas at 1 bar, of rigid rotors with PBE0-D3(BJ)'s unscaled harmonic vibrations. The entropy of modes under about 100 cm⁻¹ is damped by Grimme's formula. Only one conformer counts, so entropies and free energies of floppy molecules are rough. All the methods share these terms, and the spin–orbit shift.", "charges_and_bond_orders": "Intrinsic charges and spin populations come from the DFT code's own form of intrinsic atomic orbitals, and bond orders are Wiberg–Mayer indices in similar orbitals.", "spin_orbit_coupling": "Its shift is that of self-consistent two-component PBE0, in a triple-zeta basis with spin–orbit core potentials on heavy atoms. A light degenerate radical has its first-order lowering instead, and a free F, Cl or Br atom has its hydride's shift plus that lowering (an atom's from the DFT code's built-in PBE atom)."}, "check_against_measurements": "This reaction counts as unchecked, as the check had too few cases like it. On 30 measured transition metals' bond enthalpies (nearly all to F, Cl or methyl, and none of them to Zr or Hf), ωB97M-V is off by a mean of 18 kJ/mol (4.8%), and passes the marks that were set beforehand.", "check_of_the_search": "Of 139 random reactions that were searched again, with 2.5 times the effort and other random starts, 0 of 263 species and 2 of 32 saddles came out over 4 kJ/mol lower. The largest fall in a barrier was 41 kJ/mol (13%). The reaction enthalpies moved by a mean of 0.1 kJ/mol (0.04%). That leaves out 1 whose repeat hadn't ended.", "products_less_reactants": {"enthalpy_at_298_K_kJ_per_mol": {"ωB97M-V": 428.7, "PBE0-D3(BJ)": 410.2, "r²SCAN-D4": 405.9, "ωB97M(2)": 429.6, "CCSD(T)": 425.8}, "agreement": "The 5 values agree on its sign. They span 24 kJ/mol, or 6% of ωB97M-V's.", "its_parts_kJ_per_mol": {"ωB97M-V electronic energy": 442.3, "spin–orbit shift": -0.1, "PBE0-D3(BJ) zero-point energy": -18.7, "heating to 298 K": 5.1}, "PBE0-D3(BJ)_entropy_at_298_K_J_per_mol_K": 173, "ωB97M-V_Gibbs_energy_at_1_bar_kJ_per_mol": {"298 K": 377, "500 K": 343, "700 K": 311}, "D3(BJ)_dispersion's_part_of_PBE0's_value_kJ_per_mol": 9.5}, "the_broken_bond_in_PBE0-D3(BJ)": {"ligand": "NH2", "distances_Å": {"Hf–N": 2.04}, "bond_order": 1.03, "relaxed_force_constant_N_per_m": 302, "ligand's_intrinsic_charge_e": -0.35, "ligand's_Bader_charge_e": -0.62, "electronic_energy_to_part_the_unrelaxed_fragments_kJ_per_mol": 452, "their_relaxation_afterwards_kJ_per_mol": {"the rest": -27, "the ligand": -2}}, "ceilings_on_the_rate": {"method": "A rough ceiling, as no path was searched: the equilibrium constant, times the rate at which the two products would rejoin if every collision of hard spheres 5 Å across did so, and at most kT/h. A barrier to rejoining, a change of spin or the need to line up makes the real rate lower, perhaps by powers of ten. It's the forward rate alone, in the high-pressure limit, so a small molecule at a reactor's pressure can be far slower, and a surface far faster. The rates aren't checked against measurements, and an error of 10 kJ/mol changes one 8-fold at 300 °C. The methods share their entropies, whose error can be tenfold too, and isn't in the spread.", "200 °C": {"log10_of_the_rate_per_s": {"ωB97M-V": -28.4, "PBE0-D3(BJ)": -26.4, "r²SCAN-D4": -25.9, "ωB97M(2)": -28.5, "CCSD(T)": -28.1}, "spread_across_methods_in_powers_of_ten": 2.6, "in_ωB97M-V": {"set_by": "the products' parting", "ΔH_kJ_per_mol": 428, "log10_of_the_prefactor_of_exp(−ΔH/RT)_per_s": 18.8}}, "300 °C": {"log10_of_the_rate_per_s": {"ωB97M-V": -20.3, "PBE0-D3(BJ)": -18.6, "r²SCAN-D4": -18.2, "ωB97M(2)": -20.3, "CCSD(T)": -20.0}, "spread_across_methods_in_powers_of_ten": 2.2, "in_ωB97M-V": {"set_by": "the products' parting", "ΔH_kJ_per_mol": 427, "log10_of_the_prefactor_of_exp(−ΔH/RT)_per_s": 18.6}}, "400 °C": {"log10_of_the_rate_per_s": {"ωB97M-V": -14.6, "PBE0-D3(BJ)": -13.1, "r²SCAN-D4": -12.8, "ωB97M(2)": -14.6, "CCSD(T)": -14.3}, "spread_across_methods_in_powers_of_ten": 1.8, "in_ωB97M-V": {"set_by": "the products' parting", "ΔH_kJ_per_mol": 425, "log10_of_the_prefactor_of_exp(−ΔH/RT)_per_s": 18.5}}}, "species": [{"species": "HfCp(NH2)3", "name": "triamido(cyclopentadienyl)hafnium", "formula": "C5H11HfN3", "spin": "singlet", "starts_relaxed": {"by the learned potential": 32, "by DFT, until clearly higher": 3}, "in_PBE0-D3(BJ)": {"bonds_to_the_centre": [{"ligand": "Cp", "count": 1, "binds": "by 5 of its 5 possible donor atoms", "distances_Å": {"Hf–C": [2.48, 2.508, 2.508, 2.562, 2.562]}, "sum_of_those_bonds'_orders": 1.07, "ligand's_intrinsic_charge_e": -0.36}, {"ligand": "NH2", "count": 3, "distances_Å": {"Hf–N": 2.038}, "bond_order": 1.05, "relaxed_force_constant_N_per_m": 305, "ligand's_intrinsic_charge_e": -0.34}], "angles_degrees": {"Cp–Hf–N": [110, 126], "N–Hf–N": [99, 113]}, "centre's_charge_e": {"intrinsic": 1.4, "Bader": 2.44}, "dipole_moment_D": 0.14, "highest_filled_level_eV": -6.58, "orbital_gap_eV": 6.26, "zero_point_energy_kJ_per_mol": 416.9, "entropy_at_298_K_J_per_mol_K": 448, "strongest_harmonic_infrared_bands_[cm⁻¹,km/mol]": [[440, 99], [469, 190], [598, 218], [815, 164], [1549, 105]], "atoms_Å": "Hf 0.000 0.000 0.000; C -0.964 -2.293 -0.314; C -1.334 -1.850 0.975; C -2.239 -0.777 0.820; C -2.434 -0.567 -0.562; C -1.648 -1.502 -1.261; H -0.270 -3.090 -0.535; H -0.977 -2.250 1.912; H -2.692 -0.210 1.618; H -3.058 0.193 -1.006; H -1.565 -1.582 -2.334; N 1.413 0.092 1.466; H 1.328 0.613 2.327; H 2.244 -0.479 1.518; N -0.673 1.923 0.086; H -1.612 2.280 0.013; H -0.036 2.709 0.089; N 1.219 -0.330 -1.601; H 1.085 -0.935 -2.396; H 2.044 0.230 -1.767"}}, {"species": "HfCp(NH2)2", "name": "diamido(cyclopentadienyl)hafnium", "formula": "C5H9HfN2", "spin": "doublet", "⟨S²⟩_in_ωB97M-V": 0.752, "starts_relaxed": {"by the learned potential": 32, "by DFT, until clearly higher": 2}, "in_PBE0-D3(BJ)": {"bonds_to_the_centre": [{"ligand": "Cp", "count": 1, "binds": "by 5 of its 5 possible donor atoms", "distances_Å": {"Hf–C": [2.446, 2.469, 2.47, 2.559, 2.56]}, "sum_of_those_bonds'_orders": 1.21, "ligand's_intrinsic_charge_e": -0.4}, {"ligand": "NH2", "count": 2, "distances_Å": {"Hf–N": 2.025}, "bond_order": 1.11, "relaxed_force_constant_N_per_m": 317, "ligand's_intrinsic_charge_e": -0.32}], "angles_degrees": {"Cp–Hf–N": [112, 138], "N–Hf–N": [110]}, "centre's_charge_e": {"intrinsic": 1.07, "Bader": 1.93}, "centre's_intrinsic_spin_population": 0.97, "dipole_moment_D": 0.27, "highest_filled_level_eV": -4.12, "orbital_gap_eV": 3.07, "zero_point_energy_kJ_per_mol": 347.8, "entropy_at_298_K_J_per_mol_K": 426, "strongest_harmonic_infrared_bands_[cm⁻¹,km/mol]": [[464, 117], [508, 102], [608, 172], [1523, 69], [1546, 58]], "atoms_Å": "Hf 0.000 0.000 0.000; C -0.476 -0.930 -2.211; C -0.666 0.468 -2.331; C -1.830 0.805 -1.598; C -2.328 -0.360 -1.000; C -1.482 -1.439 -1.354; H 0.321 -1.502 -2.663; H -0.079 1.144 -2.933; H -2.235 1.800 -1.488; H -3.185 -0.424 -0.347; H -1.624 -2.472 -1.078; N -0.836 1.130 1.458; H -0.351 1.370 2.312; H -1.753 1.548 1.487; N 1.888 -0.530 0.535; H 2.729 0.002 0.355; H 2.159 -1.391 0.992"}}, {"species": "NH2", "name": "aminyl radical", "formula": "H2N", "smiles": "[NH2]", "spin": "doublet", "⟨S²⟩_in_ωB97M-V": 0.753}], "run_times": ["search over shapes, conformers and spins, with the learned potential OrbMol-v2, 3 runs (3 to 20 atoms): 13 to 141 s each on 4 vCPUs (AMD EPYC).", "PBE0-D3(BJ) relaxations and vibrations, in the DFT code, 2 runs (17 to 20 atoms): 705 to 1,130 s each on 8 vCPUs (AMD EPYC).", "single points in four functionals, with PBE0's charges and bond orders, in the DFT code, 2 runs (17 to 20 atoms): 235 to 363 s each on 8 vCPUs (AMD EPYC).", "PBE0-D3(BJ) relaxations and vibrations, in the DFT code (3 atoms): 11 s on 4 vCPUs (AMD EPYC).", "single points in four functionals, with PBE0's charges and bond orders, in the DFT code (3 atoms): 13 s on 4 vCPUs (AMD EPYC).", "PBE0 single points without and with spin–orbit coupling, in the DFT code, 2 runs (17 to 20 atoms): 21 to 103 s each on 8 vCPUs (AMD EPYC).", "CCSD(T) in a triple-zeta basis, and MP2 in a quadruple-zeta one, in the DFT code, 2 runs (17 to 20 atoms): 565 to 1,517 s each on 32 vCPUs (AMD EPYC).", "PBE0 single points without and with spin–orbit coupling, in the DFT code (3 atoms): 6 s on 4 vCPUs (AMD EPYC).", "CCSD(T) in a triple-zeta basis, and MP2 in a quadruple-zeta one, in the DFT code (3 atoms): 6 s on 4 vCPUs (AMD EPYC).", "PBE0-D3(BJ) single points of the two unrelaxed fragments, in the DFT code (17 atoms): 25 s on 8 vCPUs (AMD EPYC)."]}